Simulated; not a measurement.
{"formula": "Sb2Se3", "space_group": "Pnma", "property": "point defect", "of": {"defect": "Zn on Sb's site", "site": ["Sb", "4c", 0.0302, 0.25, 0.1709]}, "method": {"name": "HSE06 supercell at one k-point, with the atoms relaxed from where r²SCAN+rVV10 left them after a search in PBEsol, and corrected for its size, with r²SCAN+rVV10's changes of energy in a larger supercell of 120 atoms", "program": "VASP 6.6.1, with our DFT code for the band gap and the permittivities, and pydefect 0.10.1 for the correction", "known_error": "Only two deep acceptors' levels were checked, which were 0.06 and 0.13 eV deeper than measured; those tests had no larger supercell and no relaxation in the hybrid. This method failed a later check on impurities of many sorts, though it would have passed without the cases in Ge. It missed 11 of 52 measured levels, and we allowed at most a fifth. With each missed one put at a band edge, it was off by 17% of the gap on average, and a guess of mid-gap by 24%. That leaves out 54 more, which it hadn't settled or hadn't been run for. Of the 33 in hosts other than Ge it missed 2, and was off by 9%, against that guess's 24%."}, "notes": ["This Zn has no valence electron left to give once the defect's charge is −1, so at +1 the further holes are on the host's atoms. Only the nearest neighbours are listed, so longer bonds may be left out. An element's sites are numbered in the order in which the structure lists them.", "The remaining notes are on the crystal's structure and ground state.", "Without spin–orbit coupling, a narrow gap in r²SCAN+rVV10 of a compound of Sb, Te, Hg or Tl can be too wide as well as too narrow."], "values": {"host_band_gap_eV": 1.45, "stable_charges": [1, -1], "transition_levels": [{"charges": "+1/-1", "above_valence_band_eV": 0.47, "below_conduction_band_eV": 0.98}]}, "structure": {"cell": {"a": 12.011, "b": 3.989, "c": 11.603}, "sites": [["Sb", "4c", 0.0302, 0.25, 0.1709], ["Sb", "4c", 0.3552, 0.25, 0.9615], ["Se", "4c", 0.0531, 0.25, 0.6287], ["Se", "4c", 0.2104, 0.25, 0.306], ["Se", "4c", 0.3721, 0.25, 0.5542]], "relaxed_in": "r²SCAN+rVV10", "starting_structure": "a measured one from the Crystallography Open Database"}, "ground_state": {"method": "r²SCAN+rVV10", "program": "our DFT code", "energy_above_hull_meV_per_atom": 0, "magnetic_order": "none"}, "notes_on_the_results": {"notes": ["Charges from +1 to −1 were calculated, in a supercell of 60 atoms whose images lie 11.6 Å apart. There, at one mean-value k-point, away from Γ, VASP relaxed 40 defect structures with PBEsol, and then, with r²SCAN+rVV10, the best at each charge that the defect held. A relaxation stops, often at its first step in the second functional, once it is predicted to gain under 4 meV more in the first or 8 meV in the second, and that gain is counted. One that runs out of steps may have up to 50 meV left. The size correction (after Kumagai and Oba) uses a static permittivity of 13 to 111 by axis. Each of two sites of Sb had its own search through the charges. The numbers here are for the site Sb1, on which the defect costs least in r²SCAN+rVV10, to within 0.05 eV, at a charge of +1.", "VASP then relaxed the perfect cell and three of the defect's structures in HSE06, on the same lattice but without dispersion forces. The perfect cell's atoms moved by up to 0.05 Å, which gained 0.25 eV, and the defect's structures were given the same moves beforehand. The valence-band top is the perfect cell's highest level, moved by r²SCAN's step from its k-point to the true top. The gap of 1.45 eV is HSE06's by our DFT code on r²SCAN's structure, plus the 0.04 eV by which relaxing widened it at the cell's k-point. These values leave out spin–orbit coupling, which narrows the ground state's gap by 0.08 eV.", "With r²SCAN+rVV10, VASP also relaxed the states that are stable or nearly so in a larger supercell, of 120 atoms whose images lie 16.7 Å apart, and corrected them likewise. That changed their energies by −0.03 eV at +1, +0.02 eV at 0 and 0.00 eV at −1. HSE06 wasn't run in that cell, and its energies at those charges are given the same changes.", "As the Fermi level rises through the gap, the defect's charge goes from +1 to −1. (+1/−1) lies 0.47 eV above the valence-band top and 0.98 eV below the conduction-band bottom. It takes more than one electron at once (negative U), and there the charge 0 lies 0.46 eV higher by a hydrogen-like estimate.", "Counting from the valence-band top, the study from r²SCAN+rVV10's energies, in HSE06's gap of 1.41 eV on r²SCAN's structure, has (+1/−1) at 0.32 eV.", "At a charge of −1, it has 4 Se at 2.48 to 2.65 Å, where Sb had 3 Se at 2.63 to 2.66 Å, and lies 0.8 Å off the site. At a charge of +1, it has 4 Se at 2.39 to 2.50 Å, where Sb had 3 Se at 2.63 to 2.66 Å, and lies 0.7 Å off the site, and one Se atom has moved 1.5 Å towards the defect's site, and two Se have formed a bond of 2.34 Å.", "The defect's own relaxation in HSE06 gained 0.19 eV at +1, 0.05 eV at 0 and 0.02 eV at −1.", "The levels on the other site are only for information, and are from r²SCAN+rVV10's energies in the first supercell, counted from HSE06's valence-band top. On Sb2 it costs 0.06 eV more in mid-gap, and has (+1/−1) at 0.30 eV.", "The functionals r²SCAN+rVV10, HSE06 and DD-RSH-CAM agree that this defect can turn positive (a donor level) or negative (an acceptor level), and that it is stable at a charge of +1 and −1. A level counts here however deep it is, and needn't dope the crystal. The one level that can be compared is (+1/−1): r²SCAN+rVV10, HSE06 and DD-RSH-CAM put it 23%, 32% and 33% of the way up their gaps, and differ by 10% of the gap. These results aren't independent: each hybrid starts from r²SCAN+rVV10's structures and spins and tries no other charge, and r²SCAN+rVV10 takes HSE06's band edges.", "Across a series of dopants on Sb's site in this crystal, r²SCAN+rVV10, HSE06 and DD-RSH-CAM mostly agree on the trend of the levels that all three give as values. Among 8 dopants, 13 pairs of those levels have the same charges and lie at least 5% of the gap apart in some functional, and all three put 12 of these pairs in the same order. That leaves out any level that one of them doesn't settle, on which they may agree less. On whether a dopant can turn positive, negative, both or neither anywhere in the gap, they agree for 10 of the 10 whose stable charges all three give."]}, "run_times": {"this_property": ["Our DFT code, r²SCAN single point (20 atoms, 20 k-points): 16 s on 4 vCPUs (AMD EPYC).", "Our DFT code, r²SCAN single point (20 atoms, 84 k-points): 13 s on 16 vCPUs (AMD EPYC).", "Our DFT code, r²SCAN single point with band energies, 3 runs (20 atoms, 20 k-points): from 10 s (bands at 41 k-points) to 18 s (bands at 59 k-points) on 16 vCPUs (AMD EPYC), summing to 44 s.", "Our DFT code, r²SCAN single point with band energies (20 atoms, 32 k-points, bands at 4 k-points): 24 s on 4 vCPUs (AMD EPYC).", "Our DFT code, HSE06 single point with band energies (20 atoms, 32 k-points, bands at 4 k-points): 4.3 min on 32 vCPUs (AMD EPYC).", "Our DFT code, r²SCAN DFPT Γ-point phonons, permittivity and Born charges with their ground state (20 atoms, 40 k-points, 240-point k-mesh for the density and further k-points of its own for the field's response): 8.1 min on 16 vCPUs (AMD EPYC).", "Our DFT code, r²SCAN DFPT Γ-point phonons with their ground state (20 atoms, 162 k-points): 3.9 min on 16 vCPUs (AMD EPYC).", "pydefect, finite-size charge corrections, 39 runs: 2 to 4 s each on 4 vCPUs, summing to 1.9 min.", "Its runs, timed or not, include those on the perfect crystal, and the semilocal search for the defect's structures."]}}